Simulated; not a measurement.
{"formula": "Sc6RhAg", "space_group": "I4/mmm", "property": "orbital make-up of the electronic states", "method": {"name": "r²SCAN, with Löwdin's projections of the states", "program": "our DFT code", "known_error": "In our tests on 61 crystals, our DFT code and VASP agreed within 0.05 eV on a centre and 1 point on a share nine times in ten, but another choice of orbitals often changes a share by 10 to 60% of itself, and typically moves a centre by 0.1 eV, or by 0.3 for an early metal's d and 0.7 for a metal's p."}, "notes": ["Our DFT code projects the states on free atoms' orbitals, made orthogonal by Löwdin's method, and our own script averages over energy, so counts and shares are approximate.", "A shell's centre is the mean energy of the middle 80% of its filled states, over all its element's atoms, and its marks are the means around their 10% and 90% points. Its count includes its share of the bonds, so a formally empty shell has one too.", "Energies are from the Fermi level, and states are counted down to −12 eV, or −17 for Sc 3d. A shell may have gaps between its marks, so its centre is a mean and needn't be a level. Weight in a distant band can pull a mark far out, and the centre too.", "Densities of states are of both spins, and are converged to about 5%, except beside narrow peaks and in dips. Those at the Fermi level are averaged over about 0.1 eV, so beside a steep edge they take in its tail.", "The rest of the states lies in shells that aren't named, such as most elements' outer s, or in no orbital, as between the atoms. Most metals' empty p shells aren't projected on, so their neighbours' counts and shares take in part of that weight.", "The d shell of Sc is wide enough to take in part of the neighbours' states, so its weight in the filled states and at the Fermi level can be too high.", "The remaining notes are on the crystal's structure and ground state.", "r²SCAN can give a metal moments that are too large, or that the real one lacks, and can choose the wrong order."], "values": {"filled_shells": {"Sc 3d": {"electrons_per_atom": 1.8, "centre_eV": -1.24, "lower_mark_eV": -3.4, "upper_mark_eV": -0.3}, "Rh 4d": {"electrons_per_atom": 8.5, "centre_eV": -2.64, "lower_mark_eV": -3.3, "upper_mark_eV": -1.7}, "Ag 4d": {"electrons_per_atom": 9.7, "centre_eV": -5.71, "lower_mark_eV": -5.8, "upper_mark_eV": -5.3}}, "states_at_the_fermi_level_per_eV_per_atom": 0.59, "mean_states_per_eV_per_atom_in_ranges_from_the_fermi_level": {"−1.5 to 0 eV": 0.88, "−0.3 to 0 eV": 0.7, "0 to 0.3 eV": 0.8, "0 to 1.5 eV": 1.28}, "shares_at_the_fermi_level_percent": {"Sc 3d": 78, "Rh 4d": 3, "Ag 4d": 2, "the rest": 18}, "states_at_the_fermi_level_per_eV_per_atom_of_its_element": {"Sc 3d": 0.61, "Rh 4d": 0.14, "Ag 4d": 0.072}}, "structure": {"cell": {"a": 4.727, "c": 15.54}, "sites": [["Sc", "4e", 0, 0, 0.2483], ["Sc", "8g", 0, 0.5, 0.1033], ["Rh", "2a", 0, 0, 0], ["Ag", "2b", 0, 0, 0.5]], "relaxed_in": "r²SCAN", "starting_structure": "a calculated one from the Alexandria database"}, "ground_state": {"method": "r²SCAN", "program": "our DFT code", "energy_above_hull_meV_per_atom": 82, "magnetic_order": "antiferromagnetic"}, "notes_on_the_results": {"notes": ["Within 1.5 eV of the Fermi level the density of states, per eV and atom and averaged over about 0.1 eV, is highest (2.10) at +1.45 eV. Within 1.5 eV of the Fermi level it is lowest (0.54) at the lower end of that range."]}, "run_times": {"this_property": ["Our DFT code, r²SCAN single point with density of states (16 atoms, 192 k-points, 980-point k-mesh for the density of states, spin-polarised): 75 s on 16 vCPUs (Intel Xeon)."]}}